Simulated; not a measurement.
{"formula": "BaPbF6", "space_group": "R-3", "property": "spin–orbit splittings at the band edges", "method": {"name": "r²SCAN with spin–orbit coupling", "program": "dft", "known_error": "In our tests on 11 semiconductors with no atom heavier than tellurium, r²SCAN's split-off energies were typically 5% under the measured ones (in Carrier and Wei, arXiv:cond-mat/0403409), while its gaps are usually too narrow, and its spin splittings have had only one test against measurement (Sakano et al., arXiv:1205.3005)."}, "notes": ["The bands, and so the gap, were made self-consistent with spin–orbit coupling, with no atom moved.", "The crystal has an inversion, which with time reversal keeps every level twofold, so no band's spins are split.", "Coordinates of k are in the reciprocal axes of the conventional cell.", "The remaining notes are on the crystal's structure and ground state.", "The gap of a halide in r²SCAN is typically 25 to 35% too narrow, by our tests."], "values": {"r²SCAN_gap_without_the_coupling_eV": 4.04, "r²SCAN_gap_with_the_coupling_eV": 4.06, "valence_top_at": "near k = (0, 1, 0.29)", "conduction_bottom_at": "Γ", "valence_spin_splitting_meV": 0, "valence_spin_splitting_coefficient_α_eV_Å": 0, "conduction_spin_splitting_meV": 0, "conduction_spin_splitting_coefficient_α_eV_Å": 0}, "structure": {"cell": {"a": 7.449, "c": 7.517}, "sites": [["Ba", "3a", 0, 0, 0], ["Pb", "3b", 0, 0, 0.5], ["F", "18f", 0.059, 0.2379, 0.6768]], "relaxed_in": "r²SCAN", "starting_structure": "a calculated one from the Materials Cloud three-dimensional crystals database, as copied in the data set Massive Atomic Diversity"}, "ground_state": {"method": "r²SCAN", "program": "dft", "energy_above_hull_meV_per_atom": 0, "magnetic_order": "none"}, "notes_on_the_results": {"notes": ["Without the coupling, neither edge is a threefold level that lies clear of the other bands, so no split-off energy is given."]}, "run_times": {"this_property": ["r²SCAN+SOC single point with band energies (8 atoms, 81 k-points, with a search for the band edges over many further k-points): 9 s on 16 vCPUs (AMD EPYC)."]}}